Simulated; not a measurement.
{"formula": "CsCuO2", "space_group": "Cmcm", "property": "band gap", "method": {"name": "HSE06, without phonons or spin–orbit coupling, but for the values that name the coupling", "program": "dft", "known_error": "In our one test on a compound with trivalent Cu, Ag or Au, the mixed-valent AgO, HSE06's gap was a few tenths of an eV narrower than the measured one, though it often overstates other metals' gaps between d levels."}, "notes": ["If this gap lies between the filled and the empty d levels of Cu, HSE06 may overstate it, since in pyrite it sets such levels over 1 eV farther apart than GW does (Zhang and Jiang, 2021, Front. Chem. 9, 747972).", "HSE06's band edges were sought on its k-mesh, at points where the ground state's bands lie at or near their edges, and where its own levels pointed to a narrower gap. So a place that symmetry doesn't fix is usually taken from those bands, and is only rough.", "Coordinates of k are in the reciprocal axes of the conventional cell."], "values": {"band_gap_eV": 3.02, "gap_type": "indirect", "valence_top_at": "Γ", "conduction_bottom_at": "near k = (0.03, 0.08, 0.47)", "least_direct_gap_eV": 3.29, "least_direct_gap_at": "near k = (0, 0, 0.33)", "band_gap_with_spin_orbit_eV": 3.02}, "structure": {"cell": {"a": 5.32, "b": 12.168, "c": 5.418}, "sites": [["Cs", "4c", 0, 0.1847, 0.25], ["Cu", "4c", 0, 0.4983, 0.25], ["O", "8f", 0, 0.4002, -0.0032]], "relaxed_in": "r²SCAN", "starting_structure": "a measured one from the Crystallography Open Database"}, "ground_state": {"method": "r²SCAN", "program": "dft", "energy_above_hull_meV_per_atom": 0, "band_gap_eV": 1.35, "magnetic_order": "none"}, "notes_on_the_results": {"notes": ["Spin–orbit coupling doesn't change the gap in r²SCAN on this structure, and so is taken not to change HSE06's.", "In hindsight, the test on AgO probably shows no error of HSE06's."]}, "run_times": {"this_property": ["HSE06 single point with band energies (8 atoms, 90 k-points, bands at 6 k-points): 22 s on 16 vCPUs (AMD EPYC).", "r²SCAN+SOC single point with band energies (8 atoms, 75 k-points, with a search for the band edges over many further k-points): 8 s on 16 vCPUs (AMD EPYC).", "Together these used 8.0 vCPU-minutes.", "Of these, the runs added for a study of the band edges with spin–orbit coupling (methods run: r²SCAN+SOC) used 2.1 vCPU-minutes.", "A calculation may also rest on runs that weren't added for it."]}}